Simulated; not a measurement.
{"formula": "SrGe(PO4)2", "space_group": "C2/m", "property": "infrared spectrum", "method": {"name": "r²SCAN, from the harmonic vibrations at Γ and the Born charges", "program": "dft", "known_error": "In our tests of r²SCAN on 200 measured infrared and Raman lines of 41 crystals, half of the frequencies were within 1.6% and nine in ten within 7%, soft ones worst, but no intensity was compared with a measurement."}, "notes": ["By symmetry, the optical modes are 9Ag + 6Bg, seen in Raman spectra alone; and 7Au + 11Bu, seen in infrared spectra alone.", "The lines are at their harmonic, transverse frequencies. Stability away from Γ wasn't calculated. Intensities are areas, averaged over directions and for a mole of the formula as it's written. A relative one has the largest as 100, and is null where symmetry forbids the line. Brackets give the direction of the field that is absorbed. Only the main shares of the kinetic energy are given. A line with no motion named may still stretch bonds.", "The remaining notes are on the crystal's structure and ground state.", "A measured crystal that otherwise matches it is reported with a distortion to a lower symmetry, which the calculated one lacks.", "The gap in r²SCAN is typically 20 to 30% too narrow, by our tests."], "structure": {"cell": {"a": 7.851, "b": 5.091, "c": 7.35, "beta": 94.3}, "sites": [["Sr", "2a", 0, 0, 0], ["Ge", "2c", 0, 0, 0.5], ["P", "4i", 0.368, 0, 0.7067], ["O", "4i", 0.2318, 0, 0.5476], ["O", "4i", 0.3088, 0, 0.8971], ["O", "8j", 0.0183, 0.252, 0.3131]], "relaxed_in": "r²SCAN", "starting_structure": "a calculated one from the Materials Project"}, "values": {"infrared_active_lines": 18, "strongest_line_cm-1": 959, "its_intensity_km_per_mol": 2221, "total_intensity_km_per_mol": 8760, "highest_polar_longitudinal_frequency_cm-1": 1228, "lines": [{"frequency_cm-1": 58, "symmetry": "Au (∥ b)", "relative_intensity": 5, "raman_active": false, "kinetic_energy": "Sr 65%, O 25%"}, {"frequency_cm-1": 96, "symmetry": "Bu (⊥ b)", "relative_intensity": 2, "raman_active": false, "kinetic_energy": "Sr 74%"}, {"frequency_cm-1": 129, "symmetry": "Bg", "relative_intensity": null, "raman_active": true, "kinetic_energy": "O 100%", "motion": "turns PO₄ groups"}, {"frequency_cm-1": 164, "symmetry": "Au (∥ b)", "relative_intensity": 1, "raman_active": false, "kinetic_energy": "O 78%", "motion": "turns PO₄ groups"}, {"frequency_cm-1": 173, "symmetry": "Bu (⊥ b)", "relative_intensity": 10, "raman_active": false, "kinetic_energy": "Sr 60%, O 31%"}, {"frequency_cm-1": 194, "symmetry": "Ag", "relative_intensity": null, "raman_active": true, "kinetic_energy": "O 73%, P 27%", "motion": "shifts PO₄ groups"}, {"frequency_cm-1": 218, "symmetry": "Bg", "relative_intensity": null, "raman_active": true, "kinetic_energy": "O 75%, P 25%", "motion": "shifts PO₄ groups"}, {"frequency_cm-1": 233, "symmetry": "Bu (⊥ b)", "relative_intensity": 5, "raman_active": false, "kinetic_energy": "O 67%, Ge 16%", "motion": "turns PO₄ groups"}, {"frequency_cm-1": 233, "symmetry": "Ag", "relative_intensity": null, "raman_active": true, "kinetic_energy": "O 75%, P 25%", "motion": "shifts PO₄ groups"}, {"frequency_cm-1": 263, "symmetry": "Au (∥ b)", "relative_intensity": 3, "raman_active": false, "kinetic_energy": "O 97%", "motion": "turns PO₄ groups"}, {"frequency_cm-1": 299, "symmetry": "Au (∥ b)", "relative_intensity": 35, "raman_active": false, "kinetic_energy": "Ge 50%, O 49%"}, {"frequency_cm-1": 304, "symmetry": "Bg", "relative_intensity": null, "raman_active": true, "kinetic_energy": "O 97%", "motion": "turns PO₄ groups"}, {"frequency_cm-1": 314, "symmetry": "Bu (⊥ b)", "relative_intensity": 20, "raman_active": false, "kinetic_energy": "Ge 65%, O 26%"}, {"frequency_cm-1": 397, "symmetry": "Ag", "relative_intensity": null, "raman_active": true, "kinetic_energy": "O 80%, P 20%"}, {"frequency_cm-1": 420, "symmetry": "Bu (⊥ b)", "relative_intensity": 2, "raman_active": false, "kinetic_energy": "O 69%, Ge 25%", "motion": "bends PO₄ groups"}, {"frequency_cm-1": 446, "symmetry": "Bu (⊥ b)", "relative_intensity": 15, "raman_active": false, "kinetic_energy": "O 65%, Ge 31%"}, {"frequency_cm-1": 454, "symmetry": "Ag", "relative_intensity": null, "raman_active": true, "kinetic_energy": "O 100%", "motion": "bends PO₄ groups"}, {"frequency_cm-1": 486, "symmetry": "Au (∥ b)", "relative_intensity": 2, "raman_active": false, "kinetic_energy": "O 93%", "motion": "bends PO₄ groups"}, {"frequency_cm-1": 506, "symmetry": "Bg", "relative_intensity": null, "raman_active": true, "kinetic_energy": "O 100%", "motion": "bends PO₄ groups"}, {"frequency_cm-1": 538, "symmetry": "Bu (⊥ b)", "relative_intensity": 14, "raman_active": false, "kinetic_energy": "O 70%, P 30%", "motion": "bends PO₄ groups"}, {"frequency_cm-1": 544, "symmetry": "Ag", "relative_intensity": null, "raman_active": true, "kinetic_energy": "O 69%, P 31%", "motion": "bends PO₄ groups"}, {"frequency_cm-1": 567, "symmetry": "Bg", "relative_intensity": null, "raman_active": true, "kinetic_energy": "O 65%, P 35%", "motion": "bends PO₄ groups"}, {"frequency_cm-1": 581, "symmetry": "Au (∥ b)", "relative_intensity": 2, "raman_active": false, "kinetic_energy": "O 60%, P 32%", "motion": "bends PO₄ groups"}, {"frequency_cm-1": 673, "symmetry": "Bu (⊥ b)", "relative_intensity": 17, "raman_active": false, "kinetic_energy": "O 63%, P 29%", "motion": "bends PO₄ groups"}, {"frequency_cm-1": 674, "symmetry": "Ag", "relative_intensity": null, "raman_active": true, "kinetic_energy": "O 82%, P 18%", "motion": "bends PO₄ groups"}, {"frequency_cm-1": 928, "symmetry": "Bg", "relative_intensity": null, "raman_active": true, "kinetic_energy": "O 62%, P 38%", "motion": "stretches P–O antisymmetrically"}, {"frequency_cm-1": 959, "symmetry": "Au (∥ b)", "relative_intensity": 100, "raman_active": false, "kinetic_energy": "O 61%, P 39%", "motion": "stretches P–O antisymmetrically"}, {"frequency_cm-1": 981, "symmetry": "Ag", "relative_intensity": null, "raman_active": true, "kinetic_energy": "O 72%, P 28%", "motion": "stretches P–O antisymmetrically"}, {"frequency_cm-1": 989, "symmetry": "Bu (⊥ b)", "relative_intensity": 33, "raman_active": false, "kinetic_energy": "O 85%", "motion": "stretches P–O"}, {"frequency_cm-1": 1049, "symmetry": "Ag", "relative_intensity": null, "raman_active": true, "kinetic_energy": "O 91%", "motion": "stretches P–O"}, {"frequency_cm-1": 1071, "symmetry": "Bu (⊥ b)", "relative_intensity": 55, "raman_active": false, "kinetic_energy": "O 79%, P 20%", "motion": "stretches P–O"}, {"frequency_cm-1": 1133, "symmetry": "Bu (⊥ b)", "relative_intensity": 73, "raman_active": false, "kinetic_energy": "O 61%, P 39%", "motion": "stretches P–O antisymmetrically"}, {"frequency_cm-1": 1208, "symmetry": "Ag", "relative_intensity": null, "raman_active": true, "kinetic_energy": "O 57%, P 43%", "motion": "stretches P–O antisymmetrically"}]}, "ground_state": {"method": "r²SCAN", "program": "dft", "energy_above_hull_meV_per_atom": 0, "magnetic_order": "none"}, "notes_on_the_results": {"notes": ["The Born charges, as means over directions and each element's atoms, are 2.59 for Sr, 4.26 for Ge, 3.59 for P and −1.75 for O."]}, "run_times": {"this_property": ["r²SCAN DFPT Γ-point phonons, permittivity and Born charges with their ground state (12 atoms, 64 k-points, 64-point k-mesh for the density and further k-points of its own for the field's response): 18 s on 16 vCPUs (AMD EPYC)."]}}